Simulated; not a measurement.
{"formula": "La5Ge3", "space_group": "P6_3/mcm", "property": "relaxed structure and ground state", "method": {"name": "vdW-DF-cx", "program": "VASP 6.6.1", "in_general": "The crystal is relaxed with density functional theory in VASP, a plane-wave PAW code, using vdW-DF-cx, a nonlocal van der Waals functional, with spin. DFT starts from a learned potential's guess (PET-MAD or PET-OMat) where that lies near the starting structure, and from the starting structure too where the guess goes far. A few collinear magnetic orders are tried wherever a moment survives, and the relaxation keeps the starting symmetry unless such an order lowers it. All this is at 0 K, for perfectly ordered crystals, without zero-point energy, spin–orbit coupling or a Hubbard U. VASP gives the energies, forces and stresses, and our own optimiser moves the atoms and the cell, with the stress corrected for the finite cutoff."}, "structure": {"cell": {"a": 8.933, "c": 6.756}, "sites": [["La", "4d", "1/3", "2/3", 0], ["La", "6g", 0.2477, 0, 0.25], ["Ge", "6g", 0.6075, 0, 0.25]], "relaxed_in": "vdW-DF-cx", "starting_structure": "a calculated one from the Materials Project", "before_relaxation": {"space_group": "P6_3/mcm", "cell": {"a": 9.016, "c": 6.963}, "sites": [["La", "4d", "1/3", "2/3", 0], ["La", "6g", 0.2494, 0, 0.25], ["Ge", "6g", 0.6082, 0, 0.25]]}}, "values": {"volume_Å3_per_atom": 29.18, "density_g_per_cm3": 6.49, "formation_energy_eV_per_atom": -0.715, "band_gap_eV": 0.0, "magnetic_order": "none"}, "notes_on_the_results": {"notes": ["Relaxed La₅Ge₃: space group P6_3/mcm, 16 atoms in the primitive cell, 29.18 Å³ per atom, 6.49 g/cm³", "Neighbours: La1 has 6 Ge at 3.23 Å and 8 La (2 at 3.38 and 6 at 3.82 Å). La2 has 5 Ge (2 at 3.07, 1 at 3.21 and 2 at 3.62 Å) and 10 La (4 at 3.82, 2 at 3.83 and 4 at 4.04 Å). Ge has 9 La (7 at 3.07 to 3.23 and 2 at 3.62 Å). The shortest Ge–Ge distance is 3.89 Å.", "Formation energy: −0.715 eV per atom, from double hcp La (space group P6_3/mmc) and Ge (space group Fd-3m).", "Magnetism: no moments. No lower state came from starting with parallel or opposed spins.", "Band gap (vdW-DF-cx): none, so it is a metal. The density of states at the Fermi level, averaged over about 0.1 eV, is 1.29 per eV per atom."]}, "run_times": {"this_calculation": ["VASP, vdW-DF-cx single point, 10 runs: from 80 s (16 atoms, 12 k-points, spin-polarised, light settings) to 16 min (32 atoms, 48 k-points, spin-polarised, light settings) on 32 vCPUs, summing to 56 min.", "The learned potential PET-OMat, finite-difference Hessian to precondition DFT's relaxation (16 atoms): 8 s on 4 vCPUs (AMD EPYC).", "VASP, vdW-DF-cx relaxation (16 atoms, 80 k-points, 4 steps): 20 min on 32 vCPUs (AMD EPYC).", "VASP, vdW-DF-cx single point with band energies (16 atoms, 150 k-points, bands at 35 k-points): 13 min on 32 vCPUs (AMD EPYC).", "Together these used 48 vCPU-hours."]}}